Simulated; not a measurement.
{"material": "amorphous Ge₃₆Te₆₄", "family": "selector and phase-change alloys", "design": {"base": "Ge", "second": "Te", "second_percent": 64, "third": null, "third_percent": 0, "fourth": null, "fourth_percent": 0}, "nominal_atomic_percent": {"Ge": 36.0, "Te": 64.0}, "method": "A learned potential (a NEP) cooled 6 melts of about 100 atoms (starting temperature 1200 K) at 0.7 to 2.1 K/ps, under 0.3 GPa, and another, PET-MAD, annealed them. r²SCAN+rVV10 then relaxed each glass's atoms and volume at 0 K. The melts were cooled under a load, which was chosen to bring six trial glasses near their measured densities. So fast a quench leaves more disorder than a real glass has, and the composition may really crystallise or unmix. VASP then calculated the cells in r²SCAN+rVV10 at one k-point, without spin. A cell counts as relaxed if no force is over 0.15 eV/Å. A learned potential proposes how the ions follow a strain or a field, and directions in which it slides are pinned. That can leave one cell's modulus a fifth too high. The moduli are Voigt's averages, an upper bound. Neighbours are counted within 0.4 Å of the sum of their covalent radii but not across four-membered rings, and their means are over the atoms. The mean bond length averages each kind of bond's median. The formation energy is from the elements' crystals and molecules, whose runs had their own cutoff and k-meshes, with no correction. The electrons' responses are plain r²SCAN's. The spectrum is of independent electrons on a finer mesh, with the empty bands raised by HSE06's shift. Tauc's line is fitted where α is 100,000 to 400,000 per cm. The index is at 1550 nm, from that spectrum alone. The index leaves out the defects' absorption, below the Tauc gap or under 0.25 eV in r²SCAN. A nearly gapless cell's index can be a fifth from the others'.", "check_against_measurements": {"summary": "Against measurements on chalcogenide films and glasses, this method's mean error, and its root-mean-square error in a change, were: density 3% low and 4% (32 cases, and 1 with no value); Young's modulus 14% low and 20% (32 cases); index 7% high and 11% (18 cases); dielectric constant κ 4% high and 24% (8 cases, and 2 with no value); Tauc gap 22% low and 29% (27 cases). Over amorphous materials of all sorts, they were 1% high and 2% for 50 bond lengths, and 1% high and 13% for 53 coordination numbers. Between like materials the Tauc gap did no better than predicting no change. There were too few cases to judge dielectric constant κ. No formation energy or thermal conductivity was compared.", "properties": {"density": {"bar": "met", "least_change_taken_as_resolved": "10%"}, "Young's modulus": {"bar": "missed, with an error in a change of 20%, against a bar of 13% and 44% for predicting no change", "least_change_taken_as_resolved": "22%"}, "refractive index": {"bar": "missed, with an error in a change of 11%, against a bar of 3.5% and 22% for predicting no change", "least_change_taken_as_resolved": "13%"}, "mean bond length": {"bar": "missed, with an error in a change of 2.7% among films, against a bar of 2% and 22% for predicting no change", "least_change_taken_as_resolved": "4%"}, "mean coordination number": {"bar": "missed, with an error in a change of 13% (15% among films), against a bar of 10% and 69% for predicting no change", "least_change_taken_as_resolved": "17%"}}, "failed": {"Tauc gap, between like materials": "an error in a change of 29%, against a bar of 9% and 24% for predicting no change"}}, "remarks": ["Tauc's line is fitted to the cells' mean r²SCAN spectrum of independent electrons, raised by that much, where α is 100,000 to 400,000 cm⁻¹."], "density_g_per_cm3": {"mean": 5.404, "standard_error": 0.028, "cells": 6}, "youngs_modulus_gpa": {"mean": 23.543, "standard_error": 0.98, "cells": 6}, "refractive_index": {"mean": 4.571, "standard_error": 0.162, "cells": 4}, "tauc_gap_ev": {"mean": 0.429, "standard_error": 0.035, "cells": 4}, "mean_coordination": {"mean": 2.76, "standard_error": 0.028, "cells": 6}, "mean_bond_length_angstrom": {"mean": 2.681, "standard_error": 0.008, "cells": 6}, "formation_energy_ev_per_atom": {"mean": 0.058, "standard_error": 0.003, "cells": 6}, "reuss_lower_bound_on_youngs_modulus_gpa": 21.822, "neighbours": {"Ge": {"Ge": {"number": 0.269, "median_distance_angstrom": 2.557}, "Te": {"number": 3.301, "median_distance_angstrom": 2.664}}, "Te": {"Ge": {"number": 1.857, "median_distance_angstrom": 2.664}, "Te": {"number": 0.448, "median_distance_angstrom": 2.857}}}, "spectrum": {"note": "Near and below the gap it includes the defect states that so fast a quench leaves.", "photon_energy_ev": [0.4, 0.9, 1.4, 1.9, 2.4, 2.9, 3.4], "epsilon_2": [5.251, 6.882, 12.294, 14.005, 14.136, 13.651, 13.706]}, "notes_on_the_results": {"remarks": ["2 of the 6 melts showed Bragg peaks at first, and ended amorphous only when cooled again, faster.", "Cell 1 gave no response to a field. Its ε∞ was very uneven or far too large, as a level in the gap can make it, and is left out.", "Cell 3 gave no response to a field. Its gap in r²SCAN is under 0.25 eV, which is too narrow for a finite field.", "Cell 4 gave no response to a field. The electrons didn't reach self-consistency.", "HSE06's highest filled and lowest empty levels at Γ, which may be a defect's, lie 0.59, 0.69, 0.36, 0.64 eV apart in the cells. It puts the six levels on each side of the gap 0.29 eV further apart, on average, than r²SCAN does.", "The cells' own indices are 4.607, 4.579, 4.135, 4.932, and those cells' mean density is 5.394 g/cm³.", "These cells' mean spectrum absorbs at the index's wavelength (α is about 50,000 cm⁻¹), so that figure is the real part."]}, "run_times": ["melt and quench on a learned NEP in LAMMPS, and an anneal on PET-MAD-S 1.6, 6 runs (100 atoms): 639 to 1,162 s each on 4 vCPUs (Intel Xeon).", "r²SCAN+rVV10 relaxation in VASP, 6 runs (100 atoms): 771 to 2,084 s each on 16 vCPUs (AMD EPYC, Intel Xeon).", "r²SCAN response to a field in VASP, 2 runs (100 atoms): 3,195 to 4,160 s each on 16 vCPUs (AMD EPYC).", "r²SCAN+rVV10 force constants in VASP, 2 runs (100 atoms): 522 to 621 s each on 16 vCPUs (Intel Xeon).", "r²SCAN+rVV10 elastic constants in VASP, 6 runs (100 atoms): 755 to 1,809 s each on 16 vCPUs (AMD EPYC, Intel Xeon).", "HSE06 levels in VASP, 4 runs (100 atoms): 156 to 296 s each on 16 vCPUs (AMD EPYC, Intel Xeon).", "r²SCAN optical spectrum in VASP, 4 runs (100 atoms): 463 to 842 s each on 16 vCPUs (AMD EPYC, Intel Xeon).", "r²SCAN response to a field in VASP, with no result, 2 runs: 98 to 9,083 s each on 16 vCPUs (AMD EPYC)."]}